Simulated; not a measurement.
{"formula": "WPd2", "space_group": "Immm", "property": "relaxed structure and formation energy", "method": {"name": "r²SCAN", "program": "our DFT code", "known_error": "On alloys and other crystals with few anions or none in our tests, it missed measured formation enthalpies by 0.05 eV per atom and volumes by 1.5% on average. Its competing phases and elements may have used one too. Put on one zero, their energies agreed within 0.13 meV per atom in nine of ten, but about one magnetic run in fifty ended in another state."}, "notes": ["A learned potential took the relaxation's first steps, and DFT finished it. No distortion of lower symmetry was looked for, except any that an order of spins or orbitals brings, so the crystal may be unstable against one.", "The values with spin–orbit coupling rest on a further run, with no atom moved. All the others leave it out. In our tests on six compounds, our DFT code and VASP differed by 0.01 eV per atom on average in the coupling's effect on the formation energy.", "The hull is built from a list of measured and predicted phases of these elements, in the same method. Most of those were relaxed by a learned potential and then loosely by DFT, which in a few left the potential's cell as it was.", "In our tests the cohesive energies of 22 transition metals missed by 0.4 eV per atom on average, and a compound carries its elements' errors in proportion.", "The states at the Fermi level are averaged over about 0.1 eV.", "The formation energy is relative to bcc W and fcc Pd (ferromagnetic in r²SCAN, unlike the real metal; the moments lower it by about 10 meV per atom).", "Our list of phases has no other structure of this formula, so none was compared."], "values": {"formation_energy_eV_per_atom": -0.038, "energy_above_hull_meV_per_atom": 43, "cohesive_energy_eV_per_atom": 5.43, "band_gap_eV": 0.0, "states_at_fermi_level_per_eV_per_atom": 0.55, "unenhanced_sommerfeld_coefficient_mJ_per_K2_per_mol_of_atoms": 1.29, "density_g_per_cm3": 14.81, "volume_Å3_per_atom": 14.83, "magnetic_order": "none", "formation_energy_with_spin_orbit_eV_per_atom": -0.025, "band_gap_with_spin_orbit_eV": 0.0, "states_at_fermi_level_with_spin_orbit_per_eV_per_atom": 0.53, "dimensions_of_bonding": 3, "is_polar": false, "nearest_neighbours_Å": {"Pd–Pd": 2.71, "W–Pd": 2.75}, "neighbours": {"W": "10 Pd (2 at 2.75 and 8 at 2.76 Å) and 2 W at 2.75 Å [cuboctahedron]", "Pd": "7 Pd (1 at 2.71, 2 at 2.75 and 4 at 2.78 Å) and 5 W (1 at 2.75 and 4 at 2.76 Å) [cuboctahedron]"}, "lowest_mixture_of_other_formulas": [{"formula": "WPd8", "space_group": "I4/mmm", "share_of_atoms": 0.75, "formation_energy_eV_per_atom": -0.107, "structure_is_from": "Alexandria"}, {"formula": "W", "share_of_atoms": 0.25}], "energy_above_that_mixture_meV_per_atom": 43}, "structure": {"cell": {"a": 2.754, "b": 3.937, "c": 8.206}, "sites": [["W", "2a", 0, 0, 0], ["Pd", "4i", 0, 0, 0.3349]], "relaxed_in": "r²SCAN", "before_relaxation": {"source": "a calculated one, made by putting other elements into a structure from the Materials Project or the Crystallography Open Database and relaxing it with the learned potential PET-OMat", "space_group": "Immm", "cell": {"a": 2.782, "b": 3.961, "c": 8.249}, "sites": [["W", "2a", 0, 0, 0], ["Pd", "4i", 0, 0, 0.3349]]}}, "notes_on_the_results": {"notes": ["The relaxed crystal is itself among the listed phases, one built by analogy with a form of MoPd₂.", "No lower state came from starting with parallel or opposed spins."]}, "run_times": {"relaxation_and_ground_state": ["The learned potential PET-MAD, first guess at the structure, which DFT may not use (3 atoms): 12 s on 4 vCPUs (AMD EPYC).", "Our DFT code, r²SCAN single point, 12 runs: from 6 s (3 atoms, 192 k-points, spin-polarised) to 20 s (6 atoms, 480 k-points, spin-polarised, light settings) on 4 vCPUs (AMD EPYC), summing to 2.1 min.", "Our DFT code, r²SCAN relaxation (3 atoms, 960 k-points, 5 steps): 11 s on 4 vCPUs (AMD EPYC).", "Our DFT code, r²SCAN relaxation (3 atoms, 4,608 k-points, 6 steps): 15 s on 16 vCPUs (AMD EPYC).", "Our DFT code, r²SCAN single point with band energies (3 atoms, 960 k-points, bands at 711 k-points): 14 s on 4 vCPUs (AMD EPYC).", "Our DFT code, r²SCAN single point with density of states (3 atoms, 3,087 k-points): 16 s on 4 vCPUs (AMD EPYC).", "Our DFT code, r²SCAN+SOC single point with density of states (3 atoms, 3,087 k-points): 15 s on 16 vCPUs (AMD EPYC).", "Together these used 20 vCPU-minutes."]}}